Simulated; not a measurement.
{"formula": "Sr3Pd4Al7", "space_group": "C2/m", "property": "electric field gradients and quadrupole couplings", "method": {"name": "r²SCAN", "program": "our DFT code", "known_error": "In our tests on 74 crystals, 83 quadrupole couplings of various elements lay typically 10% from the measured ones, and within 25% four times in five, though small ones can be far off."}, "notes": ["The gradients are for atoms at rest. Vzz is the tensor's principal value of largest size. A coupling is the size of eQVzz/h, for the isotope's tabulated quadrupole moment Q (Stone, IAEA, INDC(NDS)-0833, 2021). A site's number counts its element's sites in the structure's order."], "caution": "Some of these results are doubtful; see the notes after them.", "values": {"sites": {"Sr1": {"Vzz_1e21_V_per_m2": -7.38, "asymmetry": 0.07, "isotope": "87Sr", "quadrupole_coupling_size_MHz": 54.4, "highest_NQR_line_MHz": 9.07}, "Sr2": {"Vzz_1e21_V_per_m2": 6.05, "asymmetry": 0.48, "isotope": "87Sr", "quadrupole_coupling_size_MHz": 44.6, "highest_NQR_line_MHz": 7.3}, "Pd1": {"Vzz_1e21_V_per_m2": 4.67, "asymmetry": 0.89, "isotope": "105Pd", "quadrupole_coupling_size_MHz": 74.5, "highest_NQR_line_MHz": 20.0}, "Pd2": {"Vzz_1e21_V_per_m2": 5.6, "asymmetry": 0.81, "isotope": "105Pd", "quadrupole_coupling_size_MHz": 89.3, "highest_NQR_line_MHz": 24.4}, "Al1": {"Vzz_1e21_V_per_m2": 2.11, "asymmetry": 0.6, "Vzz_axis": "along b", "isotope": "27Al", "quadrupole_coupling_size_MHz": 7.47, "highest_NQR_line_MHz": 2.11}, "Al2": {"Vzz_1e21_V_per_m2": -1.52, "asymmetry": 0.79, "Vzz_axis": "along b", "isotope": "27Al", "quadrupole_coupling_size_MHz": 5.38, "highest_NQR_line_MHz": 1.47}, "Al3": {"Vzz_1e21_V_per_m2": 2.5, "asymmetry": 0.45, "Vzz_axis": "at 69° to its shortest bond (to Pd)", "isotope": "27Al", "quadrupole_coupling_size_MHz": 8.87, "highest_NQR_line_MHz": 2.56}, "Al4": {"Vzz_1e21_V_per_m2": 3.63, "asymmetry": 0.17, "Vzz_axis": "along c", "isotope": "27Al", "quadrupole_coupling_size_MHz": 12.9, "highest_NQR_line_MHz": 3.84}}}, "structure": {"cell": {"a": 16.463, "b": 4.346, "c": 10.522, "beta": 127.95}, "sites": [["Sr", "2a", 0, 0, 0], ["Sr", "4i", 0.2921, 0, 0.301], ["Pd", "4i", 0.1097, 0, 0.8224], ["Pd", "4i", 0.3188, 0, 0.62], ["Al", "2c", 0, 0, 0.5], ["Al", "4i", 0.1171, 0, 0.3989], ["Al", "4i", 0.3091, 0, 1.0036], ["Al", "4i", 0.504, 0, 0.7074]], "relaxed_in": "r²SCAN", "starting_structure": "a guess, made by putting other elements into a known structure and scaling its cell"}, "ground_state": {"method": "r²SCAN", "program": "our DFT code", "energy_above_hull_meV_per_atom": 78, "magnetic_order": "none"}, "notes_on_the_results": {"notes": ["By Löwdin's projections, Al1's p orbital along the axis of Vzz holds 0.66 electrons, and the two across it 0.77 each on average; Al3's p orbital along the axis of Vzz holds 0.73 electrons, and the two across it 0.76 each on average; Al4's p orbital along the axis of Vzz holds 0.66 electrons, and the two across it 0.79 each on average. These counts move charge from anions to cations, so they compare only between sites with like neighbours, and to about 0.03 electron. In our tests an imbalance of under 0.2 electron followed the gradient poorly.", "The gradient at Pd1 and Pd2 is what is left of large parts that cancel. In our repeats of gradients over 0.3 × 10²¹ V/m² that passed our other checks, our DFT code's and VASP's sizes differed by over a quarter at 3 of 36 sites of Pd and 12 of 55 of Pt.", "At Sr1, Sr2, Pd1 and Pd2, a coarser mesh of k-points may change the gradient by up to a quarter, or by 0.04 × 10²¹ V/m² where it is small.", "Where the asymmetry is near 1, Vzz's sign and axis say little.", "The remaining notes are on the crystal's structure and ground state.", "The crystal's relaxation moved far from the starting structure."]}, "run_times": {"this_property": ["Our DFT code, r²SCAN single point with electric field gradients, 2 runs (14 atoms): 11 s (324 k-points) and 17 s (648 k-points) on 16 vCPUs (AMD EPYC).", "Our DFT code, r²SCAN single point (14 atoms, 324 k-points): 17 s on 16 vCPUs (AMD EPYC).", "Together these used 12 vCPU-minutes."]}}